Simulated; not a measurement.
{"series": "on α-cristobalite SiO₂(101) with 4.9 single silanols per nm²: first M(NMe₂)₄ binds at O–H and loses NMe₂ as HNMe₂; and in this step H₂ replaces the grafted group's NMe₂ with H, releasing HNMe₂", "what_changes": "the central atom M", "about": "These values are gathered from the members' own records, and the series may have further members that aren't given here. A pair of members is compared in the methods that have both. The methods disagree on it if two put it in opposite orders, each by more than any stated margin, and it's otherwise too close to tell if one is within that margin. Signs are counted likewise. A percentage is null where the mean size is within the margin. Agreement between methods doesn't show that they're right.", "quantities": [{"quantity": "the barrier from the lowest earlier minimum on the surface to the saddle, in eV", "methods_and_checks": [{"for": ["Sn"], "about": "Plane-wave PAW DFT on slabs in VASP 6.6.1, with no zero-point terms. A learned potential proposed the structures, r²SCAN+rVV10 converged them, and any other method is a single point on those. This sort of step missed our check against measurements. Against 4 measured apparent activation energies, of silanes with silica's OH and of water with Al–CH₃, with zero-point terms added, r²SCAN+rVV10 was off by 0.27 eV on average (31% of their mean size), and too low in 2. On the same structures the error was 0.26 eV (30%) in HSE06-D3(BJ), 0.28 eV (33%) in rev-vdW-DF2, 0.48 eV (56%) in RPBE. Of 5 differences over 0.3 eV between those cases, r²SCAN+rVV10 had the right sign in 3, and was off by 0.45 eV (55%) on average. One reference was measured in supercritical CO₂, and one is our slope through two measured rates. No barrier of a metal precursor, or on a nitride, was checked. As a rough test of energies, one molecule's ligand exchanges in r²SCAN+rVV10 released this share of a whole cycle's measured heat, which includes the film's condensation: 72% for Al₂O₃. These checks, and any counts of repeated searches, are from calculations in our DFT code, another code. On our DFT code's structures for 81 cases, VASP's barriers and energies differed from that code's by a mean 0.016 eV in r²SCAN+rVV10 (1.4% of their mean size), by 0.009 eV or less in HSE06-D3(BJ) and RPBE (under 1%), and by 0.031 eV in rev-vdW-DF2 (3%). In the 38 quickest of 64 cases that were repeated whole, r²SCAN+rVV10's values differed by a median 0.013 eV (1%). But three of those searches ended with another path or site, and had values up to fourfold, or 1.5 eV, apart. RPBE has no dispersion term, so can put a state that dispersion binds, as it does a large adsorbed molecule, far too high. The methods' agreement is therefore also counted without it. A value “on a cluster” is a hybrid's on the slab, corrected to the named method on a cluster that is cut from it, and so isn't independent of that hybrid's."}, {"for": ["Zr"], "about": "Plane-wave PAW DFT on slabs in VASP 6.6.1, with no zero-point terms. A learned potential proposed the structures, r²SCAN+rVV10 converged them, and any other method is a single point on those. This sort of step missed our check against measurements. Against 4 measured apparent activation energies, of silanes with silica's OH and of water with Al–CH₃, with zero-point terms added, r²SCAN+rVV10 was off by 0.27 eV on average (31% of their mean size), and too low in 2. On the same structures the error was 0.26 eV (30%) in HSE06-D3(BJ), 0.28 eV (33%) in rev-vdW-DF2, 0.48 eV (56%) in RPBE. Of 5 differences over 0.3 eV between those cases, r²SCAN+rVV10 had the right sign in 3, and was off by 0.45 eV (55%) on average. One reference was measured in supercritical CO₂, and one is our slope through two measured rates. No barrier of a metal precursor, or on a nitride, was checked. As a rough test of energies, one molecule's ligand exchanges in r²SCAN+rVV10 released this share of a whole cycle's measured heat, which includes the film's condensation: 72% for Al₂O₃. These checks, and any counts of repeated searches, are from calculations in our DFT code, another code. On our DFT code's structures for 81 cases, VASP's barriers and energies differed from that code's by a mean 0.016 eV in r²SCAN+rVV10 (1.4% of their mean size), by 0.009 eV or less in HSE06-D3(BJ) and RPBE (under 1%), and by 0.031 eV in rev-vdW-DF2 (3%). In the 38 quickest of 64 cases that were repeated whole, r²SCAN+rVV10's values differed by a median 0.013 eV (1%). But three of those searches ended with another path or site, and had values up to fourfold, or 1.5 eV, apart. RPBE has no dispersion term, so can put a state that dispersion binds, as it does a large adsorbed molecule, far too high. The methods' agreement is therefore also counted without it."}], "members": [{"member": "Sn", "r²SCAN+rVV10": 0.74, "CCSD(T) on a cluster": 1.03, "HSE06-D3(BJ)": 0.83, "rev-vdW-DF2": 0.74, "RPBE": 0.97, "ωB97M-V on a cluster": 0.99}, {"member": "Zr", "note": "Its own record lists a doubt. It counts from a metastable form of the surface, which other members may not.", "r²SCAN+rVV10": 0.84, "HSE06-D3(BJ)": 0.91, "rev-vdW-DF2": 0.94, "RPBE": 1.11}], "agreement": {"margin": 0.03, "all methods but CCSD(T) on a cluster and RPBE and ωB97M-V on a cluster": {"on_each_member's_sign": {"agree": 2, "disagree": 0}, "on_each_pair's_order": {"agree": 1, "disagree": 0}}, "all methods": {"on_each_member's_sign": {"agree": 2, "disagree": 0}, "on_each_pair's_order": {"agree": 1, "disagree": 0}}, "HSE06-D3(BJ) against r²SCAN+rVV10": {"on_each_member's_sign": {"agree": 2, "disagree": 0}, "on_each_pair's_order": {"agree": 1, "disagree": 0}, "mean_difference": 0.08, "mean_absolute_difference_as_percent_of_the_mean_size": 10.1, "mean_absolute_difference_in_changes_between_members_as_percent_of_their_mean_size": 20.0}, "rev-vdW-DF2 against r²SCAN+rVV10": {"on_each_member's_sign": {"agree": 2, "disagree": 0}, "on_each_pair's_order": {"agree": 1, "disagree": 0}, "mean_difference": 0.05, "mean_absolute_difference_as_percent_of_the_mean_size": 6.3, "mean_absolute_difference_in_changes_between_members_as_percent_of_their_mean_size": 100.0}, "RPBE against r²SCAN+rVV10": {"on_each_member's_sign": {"agree": 2, "disagree": 0}, "on_each_pair's_order": {"agree": 1, "disagree": 0}, "mean_difference": 0.25, "mean_absolute_difference_as_percent_of_the_mean_size": 31.6, "mean_absolute_difference_in_changes_between_members_as_percent_of_their_mean_size": 40.0}}}, {"quantity": "the largest rise on the whole way from the reactants to the products, any desorption included, in eV", "methods_and_checks": [{"for": ["Sn"], "about": "Plane-wave PAW DFT on slabs in VASP 6.6.1, with no zero-point terms. A learned potential proposed the structures, r²SCAN+rVV10 converged them, and any other method is a single point on those. This sort of step missed our check against measurements. Against 4 measured apparent activation energies, of silanes with silica's OH and of water with Al–CH₃, with zero-point terms added, r²SCAN+rVV10 was off by 0.27 eV on average (31% of their mean size), and too low in 2. On the same structures the error was 0.26 eV (30%) in HSE06-D3(BJ), 0.28 eV (33%) in rev-vdW-DF2, 0.48 eV (56%) in RPBE. Of 5 differences over 0.3 eV between those cases, r²SCAN+rVV10 had the right sign in 3, and was off by 0.45 eV (55%) on average. One reference was measured in supercritical CO₂, and one is our slope through two measured rates. No barrier of a metal precursor, or on a nitride, was checked. As a rough test of energies, one molecule's ligand exchanges in r²SCAN+rVV10 released this share of a whole cycle's measured heat, which includes the film's condensation: 72% for Al₂O₃. These checks, and any counts of repeated searches, are from calculations in our DFT code, another code. On our DFT code's structures for 81 cases, VASP's barriers and energies differed from that code's by a mean 0.016 eV in r²SCAN+rVV10 (1.4% of their mean size), by 0.009 eV or less in HSE06-D3(BJ) and RPBE (under 1%), and by 0.031 eV in rev-vdW-DF2 (3%). In the 38 quickest of 64 cases that were repeated whole, r²SCAN+rVV10's values differed by a median 0.013 eV (1%). But three of those searches ended with another path or site, and had values up to fourfold, or 1.5 eV, apart. RPBE has no dispersion term, so can put a state that dispersion binds, as it does a large adsorbed molecule, far too high. The methods' agreement is therefore also counted without it. A value “on a cluster” is a hybrid's on the slab, corrected to the named method on a cluster that is cut from it, and so isn't independent of that hybrid's."}, {"for": ["Zr"], "about": "Plane-wave PAW DFT on slabs in VASP 6.6.1, with no zero-point terms. A learned potential proposed the structures, r²SCAN+rVV10 converged them, and any other method is a single point on those. This sort of step missed our check against measurements. Against 4 measured apparent activation energies, of silanes with silica's OH and of water with Al–CH₃, with zero-point terms added, r²SCAN+rVV10 was off by 0.27 eV on average (31% of their mean size), and too low in 2. On the same structures the error was 0.26 eV (30%) in HSE06-D3(BJ), 0.28 eV (33%) in rev-vdW-DF2, 0.48 eV (56%) in RPBE. Of 5 differences over 0.3 eV between those cases, r²SCAN+rVV10 had the right sign in 3, and was off by 0.45 eV (55%) on average. One reference was measured in supercritical CO₂, and one is our slope through two measured rates. No barrier of a metal precursor, or on a nitride, was checked. As a rough test of energies, one molecule's ligand exchanges in r²SCAN+rVV10 released this share of a whole cycle's measured heat, which includes the film's condensation: 72% for Al₂O₃. These checks, and any counts of repeated searches, are from calculations in our DFT code, another code. On our DFT code's structures for 81 cases, VASP's barriers and energies differed from that code's by a mean 0.016 eV in r²SCAN+rVV10 (1.4% of their mean size), by 0.009 eV or less in HSE06-D3(BJ) and RPBE (under 1%), and by 0.031 eV in rev-vdW-DF2 (3%). In the 38 quickest of 64 cases that were repeated whole, r²SCAN+rVV10's values differed by a median 0.013 eV (1%). But three of those searches ended with another path or site, and had values up to fourfold, or 1.5 eV, apart. RPBE has no dispersion term, so can put a state that dispersion binds, as it does a large adsorbed molecule, far too high. The methods' agreement is therefore also counted without it."}], "members": [{"member": "Sn", "r²SCAN+rVV10": 0.74, "CCSD(T) on a cluster": 1.03, "HSE06-D3(BJ)": 0.83, "rev-vdW-DF2": 0.74, "RPBE": 1.04, "ωB97M-V on a cluster": 0.99}, {"member": "Zr", "note": "Its own record lists a doubt. It counts from a metastable form of the surface, which other members may not.", "r²SCAN+rVV10": 1.36, "HSE06-D3(BJ)": 1.23, "rev-vdW-DF2": 1.37, "RPBE": 1.15}], "agreement": {"margin": 0.03, "all methods but CCSD(T) on a cluster and RPBE and ωB97M-V on a cluster": {"on_each_member's_sign": {"agree": 2, "disagree": 0}, "on_each_pair's_order": {"agree": 1, "disagree": 0}}, "all methods": {"on_each_member's_sign": {"agree": 2, "disagree": 0}, "on_each_pair's_order": {"agree": 1, "disagree": 0}}, "HSE06-D3(BJ) against r²SCAN+rVV10": {"on_each_member's_sign": {"agree": 2, "disagree": 0}, "on_each_pair's_order": {"agree": 1, "disagree": 0}, "mean_difference": -0.02, "mean_absolute_difference_as_percent_of_the_mean_size": 10.5, "mean_absolute_difference_in_changes_between_members_as_percent_of_their_mean_size": 35.5}, "rev-vdW-DF2 against r²SCAN+rVV10": {"on_each_member's_sign": {"agree": 2, "disagree": 0}, "on_each_pair's_order": {"agree": 1, "disagree": 0}, "mean_difference": 0.005, "mean_absolute_difference_as_percent_of_the_mean_size": 0.5, "mean_absolute_difference_in_changes_between_members_as_percent_of_their_mean_size": 1.6}, "RPBE against r²SCAN+rVV10": {"on_each_member's_sign": {"agree": 2, "disagree": 0}, "on_each_pair's_order": {"agree": 1, "disagree": 0}, "mean_difference": 0.045, "mean_absolute_difference_as_percent_of_the_mean_size": 24.3, "mean_absolute_difference_in_changes_between_members_as_percent_of_their_mean_size": 82.3}}}, {"quantity": "the saddle's energy from the gas, in eV", "methods_and_checks": [{"for": ["Sn"], "about": "Plane-wave PAW DFT on slabs in VASP 6.6.1, with no zero-point terms. A learned potential proposed the structures, r²SCAN+rVV10 converged them, and any other method is a single point on those. This sort of step missed our check against measurements. Against 4 measured apparent activation energies, of silanes with silica's OH and of water with Al–CH₃, with zero-point terms added, r²SCAN+rVV10 was off by 0.27 eV on average (31% of their mean size), and too low in 2. On the same structures the error was 0.26 eV (30%) in HSE06-D3(BJ), 0.28 eV (33%) in rev-vdW-DF2, 0.48 eV (56%) in RPBE. Of 5 differences over 0.3 eV between those cases, r²SCAN+rVV10 had the right sign in 3, and was off by 0.45 eV (55%) on average. One reference was measured in supercritical CO₂, and one is our slope through two measured rates. No barrier of a metal precursor, or on a nitride, was checked. As a rough test of energies, one molecule's ligand exchanges in r²SCAN+rVV10 released this share of a whole cycle's measured heat, which includes the film's condensation: 72% for Al₂O₃. These checks, and any counts of repeated searches, are from calculations in our DFT code, another code. On our DFT code's structures for 81 cases, VASP's barriers and energies differed from that code's by a mean 0.016 eV in r²SCAN+rVV10 (1.4% of their mean size), by 0.009 eV or less in HSE06-D3(BJ) and RPBE (under 1%), and by 0.031 eV in rev-vdW-DF2 (3%). In the 38 quickest of 64 cases that were repeated whole, r²SCAN+rVV10's values differed by a median 0.013 eV (1%). But three of those searches ended with another path or site, and had values up to fourfold, or 1.5 eV, apart. RPBE has no dispersion term, so can put a state that dispersion binds, as it does a large adsorbed molecule, far too high. The methods' agreement is therefore also counted without it. A value “on a cluster” is a hybrid's on the slab, corrected to the named method on a cluster that is cut from it, and so isn't independent of that hybrid's."}, {"for": ["Zr"], "about": "Plane-wave PAW DFT on slabs in VASP 6.6.1, with no zero-point terms. A learned potential proposed the structures, r²SCAN+rVV10 converged them, and any other method is a single point on those. This sort of step missed our check against measurements. Against 4 measured apparent activation energies, of silanes with silica's OH and of water with Al–CH₃, with zero-point terms added, r²SCAN+rVV10 was off by 0.27 eV on average (31% of their mean size), and too low in 2. On the same structures the error was 0.26 eV (30%) in HSE06-D3(BJ), 0.28 eV (33%) in rev-vdW-DF2, 0.48 eV (56%) in RPBE. Of 5 differences over 0.3 eV between those cases, r²SCAN+rVV10 had the right sign in 3, and was off by 0.45 eV (55%) on average. One reference was measured in supercritical CO₂, and one is our slope through two measured rates. No barrier of a metal precursor, or on a nitride, was checked. As a rough test of energies, one molecule's ligand exchanges in r²SCAN+rVV10 released this share of a whole cycle's measured heat, which includes the film's condensation: 72% for Al₂O₃. These checks, and any counts of repeated searches, are from calculations in our DFT code, another code. On our DFT code's structures for 81 cases, VASP's barriers and energies differed from that code's by a mean 0.016 eV in r²SCAN+rVV10 (1.4% of their mean size), by 0.009 eV or less in HSE06-D3(BJ) and RPBE (under 1%), and by 0.031 eV in rev-vdW-DF2 (3%). In the 38 quickest of 64 cases that were repeated whole, r²SCAN+rVV10's values differed by a median 0.013 eV (1%). But three of those searches ended with another path or site, and had values up to fourfold, or 1.5 eV, apart. RPBE has no dispersion term, so can put a state that dispersion binds, as it does a large adsorbed molecule, far too high. The methods' agreement is therefore also counted without it."}], "members": [{"member": "Sn", "r²SCAN+rVV10": 0.63, "CCSD(T) on a cluster": 0.91, "HSE06-D3(BJ)": 0.71, "rev-vdW-DF2": 0.64, "RPBE": 1.04, "ωB97M-V on a cluster": 0.88}, {"member": "Zr", "note": "Its own record lists a doubt. It counts from a metastable form of the surface, which other members may not.", "r²SCAN+rVV10": 0.75, "HSE06-D3(BJ)": 0.8, "rev-vdW-DF2": 0.83, "RPBE": 1.15}], "agreement": {"margin": 0.03, "all methods but CCSD(T) on a cluster and RPBE and ωB97M-V on a cluster": {"on_each_member's_sign": {"agree": 2, "disagree": 0}, "on_each_pair's_order": {"agree": 1, "disagree": 0}}, "all methods": {"on_each_member's_sign": {"agree": 2, "disagree": 0}, "on_each_pair's_order": {"agree": 1, "disagree": 0}}, "HSE06-D3(BJ) against r²SCAN+rVV10": {"on_each_member's_sign": {"agree": 2, "disagree": 0}, "on_each_pair's_order": {"agree": 1, "disagree": 0}, "mean_difference": 0.065, "mean_absolute_difference_as_percent_of_the_mean_size": 9.4, "mean_absolute_difference_in_changes_between_members_as_percent_of_their_mean_size": 25.0}, "rev-vdW-DF2 against r²SCAN+rVV10": {"on_each_member's_sign": {"agree": 2, "disagree": 0}, "on_each_pair's_order": {"agree": 1, "disagree": 0}, "mean_difference": 0.045, "mean_absolute_difference_as_percent_of_the_mean_size": 6.5, "mean_absolute_difference_in_changes_between_members_as_percent_of_their_mean_size": 58.3}, "RPBE against r²SCAN+rVV10": {"on_each_member's_sign": {"agree": 2, "disagree": 0}, "on_each_pair's_order": {"agree": 1, "disagree": 0}, "mean_difference": 0.405, "mean_absolute_difference_as_percent_of_the_mean_size": 58.7, "mean_absolute_difference_in_changes_between_members_as_percent_of_their_mean_size": 8.3}}}, {"quantity": "the adsorption energy, in eV", "methods_and_checks": [{"for": ["Sn"], "about": "Plane-wave PAW DFT on slabs in VASP 6.6.1, with no zero-point terms. A learned potential proposed the structures, r²SCAN+rVV10 converged them, and any other method is a single point on those. This sort of step missed our check against measurements. Against 4 measured apparent activation energies, of silanes with silica's OH and of water with Al–CH₃, with zero-point terms added, r²SCAN+rVV10 was off by 0.27 eV on average (31% of their mean size), and too low in 2. On the same structures the error was 0.26 eV (30%) in HSE06-D3(BJ), 0.28 eV (33%) in rev-vdW-DF2, 0.48 eV (56%) in RPBE. Of 5 differences over 0.3 eV between those cases, r²SCAN+rVV10 had the right sign in 3, and was off by 0.45 eV (55%) on average. One reference was measured in supercritical CO₂, and one is our slope through two measured rates. No barrier of a metal precursor, or on a nitride, was checked. As a rough test of energies, one molecule's ligand exchanges in r²SCAN+rVV10 released this share of a whole cycle's measured heat, which includes the film's condensation: 72% for Al₂O₃. These checks, and any counts of repeated searches, are from calculations in our DFT code, another code. On our DFT code's structures for 81 cases, VASP's barriers and energies differed from that code's by a mean 0.016 eV in r²SCAN+rVV10 (1.4% of their mean size), by 0.009 eV or less in HSE06-D3(BJ) and RPBE (under 1%), and by 0.031 eV in rev-vdW-DF2 (3%). In the 38 quickest of 64 cases that were repeated whole, r²SCAN+rVV10's values differed by a median 0.013 eV (1%). But three of those searches ended with another path or site, and had values up to fourfold, or 1.5 eV, apart. RPBE has no dispersion term, so can put a state that dispersion binds, as it does a large adsorbed molecule, far too high. The methods' agreement is therefore also counted without it. A value “on a cluster” is a hybrid's on the slab, corrected to the named method on a cluster that is cut from it, and so isn't independent of that hybrid's."}, {"for": ["Zr"], "about": "Plane-wave PAW DFT on slabs in VASP 6.6.1, with no zero-point terms. A learned potential proposed the structures, r²SCAN+rVV10 converged them, and any other method is a single point on those. This sort of step missed our check against measurements. Against 4 measured apparent activation energies, of silanes with silica's OH and of water with Al–CH₃, with zero-point terms added, r²SCAN+rVV10 was off by 0.27 eV on average (31% of their mean size), and too low in 2. On the same structures the error was 0.26 eV (30%) in HSE06-D3(BJ), 0.28 eV (33%) in rev-vdW-DF2, 0.48 eV (56%) in RPBE. Of 5 differences over 0.3 eV between those cases, r²SCAN+rVV10 had the right sign in 3, and was off by 0.45 eV (55%) on average. One reference was measured in supercritical CO₂, and one is our slope through two measured rates. No barrier of a metal precursor, or on a nitride, was checked. As a rough test of energies, one molecule's ligand exchanges in r²SCAN+rVV10 released this share of a whole cycle's measured heat, which includes the film's condensation: 72% for Al₂O₃. These checks, and any counts of repeated searches, are from calculations in our DFT code, another code. On our DFT code's structures for 81 cases, VASP's barriers and energies differed from that code's by a mean 0.016 eV in r²SCAN+rVV10 (1.4% of their mean size), by 0.009 eV or less in HSE06-D3(BJ) and RPBE (under 1%), and by 0.031 eV in rev-vdW-DF2 (3%). In the 38 quickest of 64 cases that were repeated whole, r²SCAN+rVV10's values differed by a median 0.013 eV (1%). But three of those searches ended with another path or site, and had values up to fourfold, or 1.5 eV, apart. RPBE has no dispersion term, so can put a state that dispersion binds, as it does a large adsorbed molecule, far too high. The methods' agreement is therefore also counted without it."}], "members": [{"member": "Sn", "r²SCAN+rVV10": -0.1, "CCSD(T) on a cluster": -0.11, "HSE06-D3(BJ)": -0.11, "rev-vdW-DF2": -0.1, "RPBE": 0.08, "ωB97M-V on a cluster": -0.11}, {"member": "Zr", "note": "Its own record lists a doubt. It counts from a metastable form of the surface, which other members may not.", "r²SCAN+rVV10": -0.1, "HSE06-D3(BJ)": -0.11, "rev-vdW-DF2": -0.11, "RPBE": 0.04}], "agreement": {"margin": 0.03, "all methods but CCSD(T) on a cluster and RPBE and ωB97M-V on a cluster": {"on_each_member's_sign": {"agree": 2, "disagree": 0}, "on_each_pair's_order": {"agree": 0, "disagree": 0, "too_close_to_tell": 1}}, "all methods": {"on_each_member's_sign": {"agree": 0, "disagree": 2}, "on_each_pair's_order": {"agree": 0, "disagree": 0, "too_close_to_tell": 1}}, "HSE06-D3(BJ) against r²SCAN+rVV10": {"on_each_member's_sign": {"agree": 2, "disagree": 0}, "on_each_pair's_order": {"agree": 0, "disagree": 0, "too_close_to_tell": 1}, "mean_difference": -0.01, "mean_absolute_difference_as_percent_of_the_mean_size": 10.0, "mean_absolute_difference_in_changes_between_members_as_percent_of_their_mean_size": null}, "rev-vdW-DF2 against r²SCAN+rVV10": {"on_each_member's_sign": {"agree": 2, "disagree": 0}, "on_each_pair's_order": {"agree": 0, "disagree": 0, "too_close_to_tell": 1}, "mean_difference": -0.005, "mean_absolute_difference_as_percent_of_the_mean_size": 5.0, "mean_absolute_difference_in_changes_between_members_as_percent_of_their_mean_size": null}, "RPBE against r²SCAN+rVV10": {"on_each_member's_sign": {"agree": 0, "disagree": 2}, "on_each_pair's_order": {"agree": 0, "disagree": 0, "too_close_to_tell": 1}, "mean_difference": 0.16, "mean_absolute_difference_as_percent_of_the_mean_size": 160.0, "mean_absolute_difference_in_changes_between_members_as_percent_of_their_mean_size": null}}}, {"quantity": "the reaction energy, in eV", "methods_and_checks": [{"for": ["Sn"], "about": "Plane-wave PAW DFT on slabs in VASP 6.6.1, with no zero-point terms. A learned potential proposed the structures, r²SCAN+rVV10 converged them, and any other method is a single point on those. This sort of step missed our check against measurements. Against 4 measured apparent activation energies, of silanes with silica's OH and of water with Al–CH₃, with zero-point terms added, r²SCAN+rVV10 was off by 0.27 eV on average (31% of their mean size), and too low in 2. On the same structures the error was 0.26 eV (30%) in HSE06-D3(BJ), 0.28 eV (33%) in rev-vdW-DF2, 0.48 eV (56%) in RPBE. Of 5 differences over 0.3 eV between those cases, r²SCAN+rVV10 had the right sign in 3, and was off by 0.45 eV (55%) on average. One reference was measured in supercritical CO₂, and one is our slope through two measured rates. No barrier of a metal precursor, or on a nitride, was checked. As a rough test of energies, one molecule's ligand exchanges in r²SCAN+rVV10 released this share of a whole cycle's measured heat, which includes the film's condensation: 72% for Al₂O₃. These checks, and any counts of repeated searches, are from calculations in our DFT code, another code. On our DFT code's structures for 81 cases, VASP's barriers and energies differed from that code's by a mean 0.016 eV in r²SCAN+rVV10 (1.4% of their mean size), by 0.009 eV or less in HSE06-D3(BJ) and RPBE (under 1%), and by 0.031 eV in rev-vdW-DF2 (3%). In the 38 quickest of 64 cases that were repeated whole, r²SCAN+rVV10's values differed by a median 0.013 eV (1%). But three of those searches ended with another path or site, and had values up to fourfold, or 1.5 eV, apart. RPBE has no dispersion term, so can put a state that dispersion binds, as it does a large adsorbed molecule, far too high. The methods' agreement is therefore also counted without it. A value “on a cluster” is a hybrid's on the slab, corrected to the named method on a cluster that is cut from it, and so isn't independent of that hybrid's."}, {"for": ["Zr"], "about": "Plane-wave PAW DFT on slabs in VASP 6.6.1, with no zero-point terms. A learned potential proposed the structures, r²SCAN+rVV10 converged them, and any other method is a single point on those. This sort of step missed our check against measurements. Against 4 measured apparent activation energies, of silanes with silica's OH and of water with Al–CH₃, with zero-point terms added, r²SCAN+rVV10 was off by 0.27 eV on average (31% of their mean size), and too low in 2. On the same structures the error was 0.26 eV (30%) in HSE06-D3(BJ), 0.28 eV (33%) in rev-vdW-DF2, 0.48 eV (56%) in RPBE. Of 5 differences over 0.3 eV between those cases, r²SCAN+rVV10 had the right sign in 3, and was off by 0.45 eV (55%) on average. One reference was measured in supercritical CO₂, and one is our slope through two measured rates. No barrier of a metal precursor, or on a nitride, was checked. As a rough test of energies, one molecule's ligand exchanges in r²SCAN+rVV10 released this share of a whole cycle's measured heat, which includes the film's condensation: 72% for Al₂O₃. These checks, and any counts of repeated searches, are from calculations in our DFT code, another code. On our DFT code's structures for 81 cases, VASP's barriers and energies differed from that code's by a mean 0.016 eV in r²SCAN+rVV10 (1.4% of their mean size), by 0.009 eV or less in HSE06-D3(BJ) and RPBE (under 1%), and by 0.031 eV in rev-vdW-DF2 (3%). In the 38 quickest of 64 cases that were repeated whole, r²SCAN+rVV10's values differed by a median 0.013 eV (1%). But three of those searches ended with another path or site, and had values up to fourfold, or 1.5 eV, apart. RPBE has no dispersion term, so can put a state that dispersion binds, as it does a large adsorbed molecule, far too high. The methods' agreement is therefore also counted without it."}], "members": [{"member": "Sn", "r²SCAN+rVV10": -0.01, "CCSD(T) on a cluster": 0.01, "HSE06-D3(BJ)": -0.1, "rev-vdW-DF2": 0.01, "RPBE": -0.49, "ωB97M-V on a cluster": -0.07}, {"member": "Zr", "note": "Its own record lists a doubt. It counts from a metastable form of the surface, which other members may not.", "r²SCAN+rVV10": 1.0, "HSE06-D3(BJ)": 0.89, "rev-vdW-DF2": 1.01, "RPBE": 0.33}], "agreement": {"margin": 0.03, "all methods but CCSD(T) on a cluster and RPBE and ωB97M-V on a cluster": {"on_each_member's_sign": {"agree": 1, "disagree": 0, "too_close_to_tell": 1}, "on_each_pair's_order": {"agree": 1, "disagree": 0}}, "all methods": {"on_each_member's_sign": {"agree": 1, "disagree": 0, "too_close_to_tell": 1}, "on_each_pair's_order": {"agree": 1, "disagree": 0}}, "HSE06-D3(BJ) against r²SCAN+rVV10": {"on_each_member's_sign": {"agree": 1, "disagree": 0, "too_close_to_tell": 1}, "on_each_pair's_order": {"agree": 1, "disagree": 0}, "mean_difference": -0.1, "mean_absolute_difference_as_percent_of_the_mean_size": 19.8, "mean_absolute_difference_in_changes_between_members_as_percent_of_their_mean_size": 2.0}, "rev-vdW-DF2 against r²SCAN+rVV10": {"on_each_member's_sign": {"agree": 1, "disagree": 0, "too_close_to_tell": 1}, "on_each_pair's_order": {"agree": 1, "disagree": 0}, "mean_difference": 0.015, "mean_absolute_difference_as_percent_of_the_mean_size": 3.0, "mean_absolute_difference_in_changes_between_members_as_percent_of_their_mean_size": 1.0}, "RPBE against r²SCAN+rVV10": {"on_each_member's_sign": {"agree": 1, "disagree": 0, "too_close_to_tell": 1}, "on_each_pair's_order": {"agree": 1, "disagree": 0}, "mean_difference": -0.575, "mean_absolute_difference_as_percent_of_the_mean_size": 113.9, "mean_absolute_difference_in_changes_between_members_as_percent_of_their_mean_size": 18.8}}}]}